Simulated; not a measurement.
{"what": "the F 1s, Zn 2p and O 1s XPS lines at a defect", "defect": "a vacancy of O", "passivant": "2 F", "place": "0.9 Å into the amorphous InGaZn₄O₇ from interface 2, amorphous InGaZn₄O₇ over amorphous HfO₂", "stack": "amorphous HfO₂ on amorphous InGaZn₄O₇", "model": "The clean cell has 263 atoms and is 11.0 × 11.0 Å in the plane. It repeats 14 Å of amorphous InGaZn₄O₇ and 12 Å of amorphous HfO₂, with no vacuum. The periodic stack has 14 Å of amorphous InGaZn₄O₇ and 12 Å of amorphous HfO₂, with two abrupt interfaces and no hydrogen. Both glasses were melted and quenched together, with walls to keep their cations from mixing, on the learned potential NEP89, and then annealed on the learned potential PET-MAD, while a restraint kept the layers from polarising along the normal. This one was chosen from 10 that r²SCAN relaxed, by their energies, gaps, built-in fields and odd coordinations. r²SCAN aged it by keeping whichever of 560 local disturbances lowered it, and relaxed its atoms and its period at a fixed area. It is one model of many possible local structures.", "method": "XPS binding energies by ΔSCF in VASP 6.6.1, with plane waves to 420 eV and PAW potentials, in the screened hybrid HSE06, the meta-GGA r²SCAN and the GGA PBEsol, each self-consistent. A binding energy is the total energy with one core electron taken from one atom, less the ground state's, with the atoms held. The valence electrons relax about the hole. The hole is spherical and has no spin, and the other core electrons are frozen, so there are no multiplets, spin–orbit splittings, satellites or widths. The structures were relaxed beforehand in our DFT code's HSE06. The runs have the one k-point (¼, ¼, ¼). The electron leaves the cell, and the hole's periodic images are removed by this study's own solution of Komsa and Pasquarello's model, with the layers' calculated optical permittivities. That leaves a lone hole at its nearest interface, with the thick layer on each side going on for ever, and with any layer of under 8.5 Å between them as it is. No layer has free carriers. The defect has the lowest form that a search found near its site, from starts that were built by rule or proposed by learned potentials. It's named as it was built, and its bonds show what it became. Only a few of the added and near atoms have a hole. Most near ones were picked for a bond to an added atom or for the largest change of their potential in our DFT code, so they aren't typical. Each charge has the spin that a search for lower electronic states found in our DFT code, and keeps it with the hole. Of the charges that stayed at the defect, those given are up to three that HSE06 has lowest as the Fermi level crosses the upper half of the gap of amorphous InGaZn₄O₇, with the one at its top, and the neutral one of a bare O vacancy. None under −4 was tried, and those over +4 only for some impurities and added protons. The defect's own images are removed by that model too, with static permittivities, and its cell is lined up with the clean stack at the far atoms. The PAW files are F, Ga_d, Hf_sv_GW, In_d, O and Zn. VASP's warning from BRMIX comes once, as a charged cell's run starts from neutral atoms' densities, and is harmless there. Where mixing didn't settle, a run went on by direct minimisation, and any error from FEXCP is that first try's.", "known_errors": "Against measurements, this study's HSE06 values (r²SCAN's at metals) were off on average by 0.32 eV (28.4%) in 55 shifts of atoms at interfaces or defects (with the right sign in 50 of the 51 of 0.3 eV or more), 0.33 eV (12.1%) in 16 shifts between layers (with the right sign in 16 of the 16 of 0.3 eV or more) and 0.42 eV (42% of a typical shift of 1 eV) in 38 lines counted from another element's or from a metal's Fermi level. Our marks are 25% with nine right signs in ten for each of the first two groups, and 0.5 eV for the third. By those, the first misses. Without GeO₂'s values, whose miss led us to change Ge's PAW file, the first group was 0.29 eV (26.6%) off, and the first misses. 49 more measured values have no calculated one. A measured peak's assignment to a bonding is itself often inferred, and some were measured on another shell, as Ga's and Ge's 3d. Of the shifts in the first two groups, O's 12 were 0.50 eV (32.1%) off. As a test of the frozen core, HSE06's shifts between gas molecules were set against all-electron ΔSCF in PySCF: F 1s was, on average over 9 shifts, 0.05 eV (3%) off, mostly too large; Zn 2p was, on average over 2 shifts, 0.07 eV (5%) too small; O 1s was, on average over 15 shifts, 0.02 eV (1%) off. In r²SCAN, a cell of twice the area moved six shifts in three clean stacks by up to 0.04 eV (4% of a shift of 1 eV), and a 4 × 4 mesh of k-points by up to 0.01. A shift between two layers includes this model's interface dipole. Its error can only be judged from the band offsets, which have the functional's own error too. Over this study's defects the size checks average 0.02, 0.03 and 0.07 eV at charges 0, ±1 and ±2 (about 9, 3 and 6% of the initial-state changes), though far-reaching forms have none. At ±3 and ±4, where few have one, the correction for the defect's images averages 0.4 eV (25%). No higher charge has one, so those are the least sure. ", "conventions": "A shift is positive where the binding energy is higher, and counts from a layer's mean line in the clean stack: Zn 2p and O 1s from that of the amorphous InGaZn₄O₇ and O 1s from that of the amorphous HfO₂. A mean line is that of the layer's regular inner atoms, with their mean initial state and the mean screening of up to three of them. A shift's initial-state part is that of the core's Kohn–Sham level in the ground state, and its final-state part is the rest, which comes from how the hole is screened. Where both layers have an element, each atom's shift counts from the layer in which it lies. No shift between the two layers is given, since this model's interface dipole is probably far from a real stack's. Each binding energy is calculated as a difference from the same line in a gas, and put on an absolute scale by the measured F 1s at 694.23 eV in HF (as given in Huang, J. Chem. Theory Comput., 20, 7990, 2024), Zn 2p₃/₂ at 1029.1 eV in Zn (as given in J. Chem. Phys., 68, 696, 1978) and O 1s at 539.9 eV in H₂O (as given in Huang, J. Chem. Theory Comput., 20, 7990, 2024). A shift uses no measured value. The valence edge of amorphous InGaZn₄O₇ is its bulk's, at the layer's middle in the clean stack, in each functional's own bands, and a crystal's includes spin–orbit coupling. Its distance from this cell's last filled level is our DFT code's, with r²SCAN's for PBEsol. A measurement from the Fermi level is higher by that level's height over the edge. An IAO charge is an atom's charge in our DFT code's intrinsic atomic orbitals, in HSE06, without the hole. Atoms keep their numbers in the clean stack. A depth counts from the plane that divides two layers, which an interface's own atoms can lie on either side of. Interface 1 is amorphous InGaZn₄O₇ under amorphous HfO₂. Interface 2 is amorphous InGaZn₄O₇ over amorphous HfO₂. Added atoms follow the last. A change is an atom's binding energy with the defect, less its own in the clean stack. Places in Å count from the defect's centre, with z across the layers.", "mean_lines_of_the_clean_stack": [{"line": "Zn 2p", "layer": "amorphous InGaZn₄O₇", "inner_atoms": 20, "of_which_a_hole_counts_in_the_mean": 3, "shift_eV": "the zero", "Zn 2p₃/₂ binding energy from the valence edge of amorphous InGaZn₄O₇, eV": {"HSE06": 1019.28, "r²SCAN": 1019.96, "PBEsol": 1020.03}, "standard_deviation_of_their_initial_state_shifts_in_PBEsol_eV": 0.21, "slope_of_the_layer's_initial_state_shifts_along_z_in_PBEsol_eV_per_nm": -0.12, "part of the line that is screening by the other layers, in the continuum model, eV": -0.01}, {"line": "O 1s", "layer": "amorphous InGaZn₄O₇", "inner_atoms": 44, "of_which_a_hole_counts_in_the_mean": 3, "shift_eV": "the zero", "O 1s binding energy from the valence edge of amorphous InGaZn₄O₇, eV": {"HSE06": 527.89, "r²SCAN": 528.72, "PBEsol": 529.04}, "standard_deviation_of_their_initial_state_shifts_in_PBEsol_eV": 0.29, "slope_of_the_layer's_initial_state_shifts_along_z_in_PBEsol_eV_per_nm": -0.12, "part of the line that is screening by the other layers, in the continuum model, eV": -0.01}, {"line": "O 1s", "layer": "amorphous HfO₂", "inner_atoms": 39, "of_which_a_hole_counts_in_the_mean": 3, "shift_eV": "the zero", "standard_deviation_of_their_initial_state_shifts_in_PBEsol_eV": 0.27, "slope_of_the_layer's_initial_state_shifts_along_z_in_PBEsol_eV_per_nm": 0.15, "part of the line that is screening by the other layers, in the continuum model, eV": 0.01}], "the_same_atoms_in_the_clean_stack": [{"atom": "Zn45", "place": "1.0 Å into the amorphous InGaZn₄O₇ from interface 2", "bonds_angstrom": {"O198": 1.94, "O257": 1.945, "O242": 2.022, "O249": 2.064}, "iao_charge": 1.5, "Zn 2p shift, eV": {"HSE06": -0.13, "r²SCAN": -0.1, "PBEsol": -0.05}, "parts_of_PBEsol's_shift_eV": {"initial_state": -0.04, "final_state": -0.01}}, {"atom": "O222", "place": "3.9 Å into the amorphous InGaZn₄O₇ from interface 2", "bonds_angstrom": {"Ga5": 1.879, "Zn65": 1.949, "Zn41": 2.145, "Zn60": 2.172}, "iao_charge": -1.16, "O 1s shift, eV": {"HSE06": 0.27, "r²SCAN": 0.27, "PBEsol": 0.27}, "parts_of_PBEsol's_shift_eV": {"initial_state": 0.18, "final_state": 0.09}}], "with_the_defect": [{"charge": "0", "net_spin_moment_mu_B": 0, "Fermi levels at which our DFT code's HSE06 has it lowest of the charges that stayed at the defect, in eV over the valence edge of amorphous InGaZn₄O₇ where that layer comes nearest, in a gap of 2.47 eV": [0.0, 2.47], "place": "1.3 Å into the amorphous InGaZn₄O₇ from interface 2", "new_bonds_angstrom": {"In18–F264": 2.09, "Zn45–F264": 2.07, "Zn45–F265": 2.17, "Zn65–F264": 2.1, "Hf183–F265": 2.11}, "atoms_with_a_hole": [{"atom": "F264", "which": "added", "place": "2.5 Å into the amorphous InGaZn₄O₇ from interface 2", "bonds_angstrom": {"Zn45": 2.069, "In18": 2.095, "Zn65": 2.103}, "bond_angles_degrees": [112, 121, 127], "iao_charge": -0.65, "F 1s binding energy from the valence edge of amorphous InGaZn₄O₇, eV": {"HSE06": 682.51, "r²SCAN": 683.39, "PBEsol": 683.51}}, {"atom": "F265", "which": "added", "place": "0.5 Å into the amorphous InGaZn₄O₇ from interface 2", "bonds_angstrom": {"Hf183": 2.114, "Zn45": 2.171}, "bond_angles_degrees": [129], "iao_charge": -0.6, "F 1s binding energy from the valence edge of amorphous InGaZn₄O₇, eV": {"HSE06": 682.5, "r²SCAN": 683.38, "PBEsol": 683.47}}, {"atom": "Zn45", "which": "bonded to the added F", "place": "1.1 Å into the amorphous InGaZn₄O₇ from interface 2", "bonds_angstrom": {"O198": 1.951, "O242": 2.0, "F264": 2.069, "O249": 2.105, "F265": 2.171}, "iao_charge": 1.53, "Zn 2p shift, eV": {"HSE06": 0.3, "r²SCAN": 0.31, "PBEsol": 0.29}, "parts_of_PBEsol's_shift_eV": {"initial_state": -0.01, "final_state": 0.3}, "change_eV": {"HSE06": 0.43, "r²SCAN": 0.41, "PBEsol": 0.33}, "parts_of_PBEsol's_change_eV": {"initial_state": 0.04, "final_state": 0.29}}, {"atom": "O222", "which": "3.0 Å from the defect's centre", "place": "4.0 Å into the amorphous InGaZn₄O₇ from interface 2", "bonds_angstrom": {"Ga5": 1.841, "Zn65": 2.01, "Zn41": 2.124, "Zn60": 2.126}, "iao_charge": -1.15, "O 1s shift, eV": {"HSE06": -0.12, "r²SCAN": -0.1, "PBEsol": -0.05}, "parts_of_PBEsol's_shift_eV": {"initial_state": -0.2, "final_state": 0.15}, "change_eV": {"HSE06": -0.39, "r²SCAN": -0.37, "PBEsol": -0.32}, "parts_of_PBEsol's_change_eV": {"initial_state": -0.39, "final_state": 0.07}}], "near_atoms_angstrom": {"F265": [0.0, -0.41, -0.83], "F264": [-0.02, 0.87, 1.25], "Zn45": [1.48, 1.03, -0.17], "In18": [-1.92, 0.77, 0.38], "Zn41": [0.59, -2.25, 1.02], "O222": [0.61, -0.99, 2.74], "Hf183": [0.17, -1.9, -2.32], "O197": [-2.84, -0.91, -0.39], "O244": [1.25, -2.77, -0.73], "O198": [3.14, 0.06, 0.15], "O263": [-2.37, 1.46, -1.58], "O249": [1.2, 2.95, 0.64], "O223": [-1.25, -2.7, 1.48], "Zn65": [0.42, 0.93, 3.3], "O108": [1.16, -0.35, -3.25], "O252": [-2.7, 0.01, 2.3], "O126": [-2.05, 2.75, 0.99], "Zn60": [-1.46, -1.29, 3.1], "Ga2": [-0.43, 3.49, 1.44], "O120": [-1.5, -2.96, -1.99], "O215": [0.24, 2.95, 3.16]}, "PBEsol's initial-state changes of the near atoms' lines, with no hole, eV": {"Zn45 2p": 0.04, "In18 3d": -0.05, "Zn41 2p": 0.37, "O222 1s": -0.39, "Hf183 4f": -0.06, "O197 1s": 0.12, "O244 1s": 0.23, "O198 1s": 0.14, "O263 1s": 0.01, "O249 1s": -0.32, "O223 1s": 0.04, "Zn65 2p": -0.44, "O108 1s": 0.0, "O252 1s": 0.01, "O126 1s": -0.17, "Zn60 2p": -0.06, "Ga2 2p": -0.07, "O120 1s": 0.03, "O215 1s": -0.21}}], "agreement_of_the_functionals_on_the_changes": {"margin": 0.1, "all methods": {"on_each_atom's_sign": {"agree": 2, "disagree": 0}, "on_each_pair's_order": {"agree": 1, "disagree": 0}}, "r²SCAN against HSE06": {"on_each_atom's_sign": {"agree": 2, "disagree": 0}, "on_each_pair's_order": {"agree": 1, "disagree": 0}, "mean_difference": 0.0, "mean_absolute_difference_as_percent_of_the_mean_size": 4.9, "mean_absolute_difference_in_changes_between_atoms_as_percent_of_their_mean_size": 4.9}, "PBEsol against HSE06": {"on_each_atom's_sign": {"agree": 2, "disagree": 0}, "on_each_pair's_order": {"agree": 1, "disagree": 0}, "mean_difference": -0.015, "mean_absolute_difference_as_percent_of_the_mean_size": 20.7, "mean_absolute_difference_in_changes_between_atoms_as_percent_of_their_mean_size": 20.7}}, "median minutes for one hole on 32 CPUs, with each functional starting from the last one's orbitals": {"PBEsol": 8.4, "r²SCAN": 8.3, "HSE06": 85.0}, "run_times": ["single points of the ground state in VASP, in PBEsol, then r²SCAN, then HSE06, 2 runs (263 to 264 atoms): 6,777 to 8,622 s each on 32 vCPUs (AMD EPYC, Intel Xeon).", "single points with a core hole in VASP, in PBEsol, then r²SCAN, then HSE06, 15 runs (263 to 264 atoms): 3,992 to 7,456 s each on 32 vCPUs (AMD EPYC, Intel Xeon)."]}